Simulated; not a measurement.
{"formula": "Cr3(P2O7)2", "space_group": "P-1", "property": "band gap", "method": {"name": "HSE06, without phonons or spin–orbit coupling", "program": "dft", "known_error": "In our tests on 44 magnetic insulators of 3d metals, HSE06 missed the measured gap, mostly an edge of absorption, by 0.7 eV on average, and was usually too wide."}, "notes": ["The least direct gap is taken within one spin.", "HSE06's band edges were sought on its k-mesh, at points where the ground state's bands lie at or near their edges, and where its own levels pointed to a narrower gap. So a place that symmetry doesn't fix is usually taken from those bands, and is only rough.", "Excitations within a partly filled d shell can absorb light far below this gap.", "Coordinates of k are in the reciprocal axes of the conventional cell.", "The remaining notes are on the crystal's structure and ground state.", "r²SCAN+U can choose the wrong magnetic order, or give one to a crystal that really has none."], "caution": "The crystal's structure or ground state is in some doubt; see the notes after the results.", "structure": {"cell": {"a": 4.726, "b": 7.894, "c": 12.695, "alpha": 89.66, "beta": 89.63, "gamma": 87.74}, "sites": [["Cr", "1a", 0, 0, 0], ["Cr", "1h", 0.5, 0.5, 0.5], ["Cr", "2i", 0.2126, 0.9897, 0.7633], ["Cr", "2i", 0.2663, 0.4911, 0.7306], ["P", "2i", 0.001, 0.7535, 0.5615], ["P", "2i", 0.2601, 0.2625, 0.1563], ["P", "2i", 0.2677, 0.7947, 0.3489], ["P", "2i", 0.474, 0.2506, 0.9373], ["O", "2i", 0.018, 0.7986, 0.2738], ["O", "2i", 0.0234, 0.876, 0.6501], ["O", "2i", 0.0899, 0.4001, 0.2086], ["O", "2i", 0.0942, 0.0965, 0.1399], ["O", "2i", 0.1503, 0.8412, 0.464], ["O", "2i", 0.1795, 0.5877, 0.5838], ["O", "2i", 0.2257, 0.7962, 0.0329], ["O", "2i", 0.2962, 0.2915, 0.4656], ["O", "2i", 0.3118, 0.0872, 0.9083], ["O", "2i", 0.3135, 0.3249, 0.0384], ["O", "2i", 0.395, 0.6112, 0.3624], ["O", "2i", 0.4415, 0.3824, 0.8543], ["O", "2i", 0.4558, 0.7801, 0.7925], ["O", "2i", 0.4882, 0.9192, 0.3224]], "relaxed_in": "r²SCAN+U (U = 1 eV on Cr)", "starting_structure": "a calculated one from the Materials Project"}, "values": {"band_gap_eV": 2.64, "gap_type": "between opposite spins", "valence_top_at": "zone-boundary point k = (0.5, 0.5, 0.5)", "conduction_bottom_at": "near k = (−0.33, 0.1, 0.23)", "least_direct_gap_eV": 3.39, "least_direct_gap_at": "zone-boundary point k = (0.5, 0.5, 0.5)", "sizes_of_the_largest_moments_within_atomic_spheres_μB": {"Cr": 3.07}}, "ground_state": {"method": "r²SCAN+U", "program": "dft", "energy_above_hull_meV_per_atom": 6, "band_gap_eV": 1.17, "magnetic_order": "ferrimagnetic", "kind_of_order_is_decided_in_this_method": false}, "notes_on_the_results": {"notes": ["The valence top is in the minority spin, and the conduction bottom in the other.", "The remaining notes are on the crystal's structure and ground state.", "The magnetic order is undecided, since the lowest states are too close to rank with confidence.", "The gap depends on the order: in r²SCAN+U and on the same k-points, another state, with opposed spins and no net moment, has a gap that is 0.09 eV wider."]}, "run_times": {"this_property": ["HSE06 single point with band energies (42 atoms, 18 k-points, bands at 7 k-points, spin-polarised): 3.5 min on 16 vCPUs (AMD EPYC)."]}}